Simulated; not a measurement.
{"formula": "KTl2TaS4", "space_group": "Pmn2_1", "property": "orbital make-up of the electronic states", "method": {"name": "r²SCAN+rVV10, with Löwdin's projections of the states", "program": "our DFT code", "known_error": "In our tests on 61 crystals, our DFT code and VASP agreed within 0.05 eV on a centre and 1 point on a share nine times in ten, but another choice of orbitals often changes a share by 10 to 60% of itself, and typically moves a centre by 0.1 eV, or by 0.3 for an early metal's d and 0.7 for a metal's p."}, "notes": ["Our DFT code projects the states on free atoms' orbitals, made orthogonal by Löwdin's method, and our own script averages over energy, so counts and shares are approximate.", "A shell's centre is the mean energy of the middle 80% of its filled states, over all its element's atoms, and its marks are the means around their 10% and 90% points. Its count includes its share of the bonds, so a formally empty shell has one too.", "Energies are from the valence-band top, and states are counted down to −17 eV. A shell may have gaps between its marks, so its centre is a mean and needn't be a level. Weight in a distant band can pull a mark far out, and the centre too.", "The shares of the highest filled and the lowest empty state are means over any states that are degenerate with them. Those within 0.3 eV can differ, since a flatter band nearby can outweigh that state.", "The rest of the states lies in shells that aren't named, such as most elements' outer s, or in no orbital, as between the atoms. Most metals' empty p shells aren't projected on, so their neighbours' counts and shares take in part of that weight.", "These states are calculated without spin–orbit coupling, which would split Ta 5d and Tl 6p.", "The remaining notes are on the crystal's structure and ground state.", "The gap in r²SCAN+rVV10 is typically 20 to 30% too narrow, by our tests.", "With spin–orbit coupling a gap in r²SCAN+rVV10 is usually too narrow, so it needn't be nearer the real one than the gap without."], "values": {"filled_shells": {"K 3p": {"electrons_per_atom": 6.0, "centre_eV": -13.07, "lower_mark_eV": -13.2, "upper_mark_eV": -12.6}, "Tl 6s": {"electrons_per_atom": 1.8, "centre_eV": -4.09, "lower_mark_eV": -5.7, "upper_mark_eV": -0.6}, "Tl 6p": {"electrons_per_atom": 1.0, "centre_eV": null, "lower_mark_eV": null, "upper_mark_eV": -1.1}, "Ta 5d": {"electrons_per_atom": 3.6, "centre_eV": null, "lower_mark_eV": null, "upper_mark_eV": -1.5}, "S 3p": {"electrons_per_atom": 4.7, "centre_eV": -1.98, "lower_mark_eV": -3.7, "upper_mark_eV": -0.7}}, "shares_within_0.3_eV_of_the_valence_band_top_percent": {"S 3p": 67, "Tl 6s": 24, "Ta 5d": 6, "Tl 6p": 2, "the rest": 2}, "shares_within_0.3_eV_of_the_conduction_band_bottom_percent": {"Ta 5d": 47, "Tl 6p": 30, "S 3p": 12, "Tl 6s": 1, "the rest": 11}, "shares_of_the_highest_filled_state_percent": {"S 3p": 70, "Tl 6s": 25, "Ta 5d": 2, "Tl 6p": 1, "the rest": 2}, "shares_of_the_lowest_empty_state_percent": {"Ta 5d": 44, "Tl 6p": 34, "S 3p": 11, "Tl 6s": 1, "the rest": 9}}, "structure": {"cell": {"a": 8.642, "b": 9.368, "c": 6.232}, "sites": [["K", "2a", 0, 0.0997, 0], ["Tl", "4b", 0.1973, 0.3441, 0.4784], ["Ta", "2a", 0, 0.7899, 0.5803], ["S", "2a", 0, 0.0249, 0.4961], ["S", "2a", 0, 0.7738, 0.9462], ["S", "4b", 0.224, 0.6772, 0.4814]], "relaxed_in": "r²SCAN+rVV10", "starting_structure": "a calculated one from the Alexandria database"}, "ground_state": {"method": "r²SCAN+rVV10", "program": "our DFT code", "energy_above_hull_meV_per_atom": 61, "magnetic_order": "none"}, "notes_on_the_results": {"notes": ["Part of Tl 6p lies far down, among the s bands, which pull its lower mark down to −12.1 eV, and can pull its centre too, which comes out at −3.93 eV, so neither is given as a value.", "Part of Ta 5d lies far down, among the s bands, which pull its lower mark down to −9.1 eV, and can pull its centre too, which comes out at −2.89 eV, so neither is given as a value.", "The highest energy at which K 3p holds most of the states is −12.98 eV, and the next band begins 0.35 eV above that."]}, "run_times": {"this_property": ["Our DFT code, r²SCAN+rVV10 single point with density of states (16 atoms, 36 k-points, 378-point k-mesh for the density of states): 1.9 min on 16 vCPUs (Intel Xeon)."]}}